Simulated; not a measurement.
{"material": "amorphous Al₅₃Zr₄₇ oxide", "nominal_atomic_percent": {"Al": 19.38, "O": 63.44, "Zr": 17.18}, "how_its_cells_were_made": "The learned potential PET-MAD-S 1.6 cooled 6 melts of about 101 atoms (starting temperature 3000 to 3900 K) at 66 to 86 K/ps, with its pressure corrected to DFT's, to 45% of their starting temperature, and then to 300 K in a few ps. VASP, in r²SCAN+rVV10 without spin, then relaxed each glass's atoms and volume at 0 K. Springs kept the hot anions from pairing. So fast a quench leaves more disorder than a real glass has, and the composition may really crystallise or unmix.", "cells": 6, "density": {"method": "The volume that VASP's r²SCAN+rVV10 gave after the learned potential's quench.", "known_error": "It was 4% from the measured density (root mean square) in 45 oxide glasses and dense films.", "g_per_cm3": 4.56}, "thermal_conductivity": {"method": "Calculated by the harmonic theory of Allen and Feldman, in r²SCAN+rVV10 without spin, by our plane-wave PAW DFT code. That relaxed each cell's atoms again at its volume, to 0.003 eV/Å, and found its force constants by perturbation theory, at 500 eV and Γ. They were interpolated to 4×4×4 wavevectors, with the long-ranged forces of the Born charges. A mode's diffusivity sums its couplings to the others by the heat flux, and we gave that sum's delta function a Gaussian's standard deviation of 1.3 to 1.4 meV, which is four spacings of the lower half of the modes. The modes have Bose–Einstein statistics, and the structure is frozen at every temperature. Anharmonicity, the long free paths of sound waves, any electrons' heat and a film's interfaces are left out.", "known_error": "It usually reads low, and it failed its check on films. For about 55 bulk oxide glasses at room temperature, it gave a median 0.8 of the measured value, and 0.65 to 1.1 for eight in ten. About a quarter of those were measured as diffusivities, which we multiplied by our own heat capacities. For 19 oxide and nitride films the median was 0.8 too, but that range was 0.5 to 1.6, and it predicted the changes between one laboratory's films no better than assuming none. In–Zn and In–Ga–Zn oxides read 0.45 to 0.75, and no oxide of Hf or Zr could be checked. Other temperatures are nearly unchecked, and the cold values can be much lower still, as Si₃N₄'s was at 100 K.", "numerical_tests": "In tests on three to fourteen oxide cells each, other k-points, a higher cutoff or HSE06 moved the value at 300 K by under 2%. Twice the atoms moved Al₂O₃'s by 2%, and SiO₂'s by −1 ± 8%. VASP's force constants, with our own sum, agreed within 3% in two cells.", "cautions": ["Some of these results are doubtful; see the notes after them."], "at_300_k_w_per_m_k": 1.17, "its_standard_error_over_the_cells": 0.02, "by_cell_at_300_k_w_per_m_k": {"1": 1.13, "2": 1.18, "3": 1.26, "4": 1.19, "5": 1.11, "6": 1.14}, "thermal_diffusivity_at_300_k_mm2_per_s": 0.455, "by_temperature_w_per_m_k": {"100 K": 0.488, "150 K": 0.738, "200 K": 0.929, "250 K": 1.07, "300 K": 1.17, "400 K": 1.3, "500 K": 1.37, "600 K": 1.41}, "notes_on_the_results": {"cautions": ["In cell 1, halving or doubling the Gaussian changes the value at 100 K by 11%."]}}, "minimum_thermal_conductivity": {"method": "Cahill and Pohl's formula, for comparison, with the speeds of sound from Voigt's averages of VASP's r²SCAN+rVV10 elastic constants. For those a learned potential proposed how the ions follow a strain.", "known_error": "For about 75 oxides and nitrides, the value at 300 K was a median 1.0 times the measured one, and 0.7 to 1.6 for eight in ten. Such cells' Young's moduli average about a fifth under the measured ones, so the speeds are probably a tenth low.", "longitudinal_and_transverse_speeds_km_per_s": [6.95, 3.66], "at_300_k_w_per_m_k": 1.3, "at_high_temperature_w_per_m_k": 1.6}, "thermodynamics": {"method": "Our harmonic sums over the same r²SCAN+rVV10 modes of our DFT code, at constant volume.", "known_error": "They weren't checked against measurements. They leave out anharmonicity, expansion, the glass transition and the configurational entropy.", "heat_capacity_j_per_g_k": {"100 K": 0.183, "150 K": 0.31, "200 K": 0.417, "250 K": 0.5, "300 K": 0.564, "400 K": 0.647, "500 K": 0.695, "600 K": 0.725}, "vibrational_entropy_at_300_k_j_per_k_and_mole_of_atoms": 15.6, "zero_point_energy_mev_per_atom": 79.5}, "vibrations": {"method": "Our sums over the same harmonic r²SCAN+rVV10 modes and Allen–Feldman diffusivities of our DFT code, with the cells pooled. A participation ratio is 1 where all atoms share a mode's energy equally.", "known_error": "They weren't checked against measurements. In four cells of various glasses, VASP's wavenumbers agreed within about 5 cm⁻¹ (root mean square). So small a cell describes the lowest band poorly, and overstates a localised mode's participation ratio.", "columns": ["per cent of the modes", "their mean diffusivity in mm²/s", "per cent of the conductivity at 300 K", "their mean participation ratio at Γ", "per cent of the infrared intensity at Γ, by the Born charges of every cell"], "by_wavenumber_per_cm": {"0 to 100": [3.8, 0.999, 11.8, 0.24, 0.7], "100 to 200": [13.5, 0.565, 22.9, 0.32, 4.3], "200 to 300": [16.2, 0.473, 21.3, 0.45, 11.8], "300 to 400": [15.6, 0.423, 16.5, 0.47, 17.2], "400 to 500": [14.5, 0.384, 12.0, 0.43, 21.8], "500 to 600": [12.4, 0.334, 7.5, 0.39, 19.3], "600 to 700": [9.8, 0.298, 4.3, 0.34, 12.0], "700 to 800": [8.4, 0.265, 2.6, 0.27, 8.0], "800 to 900": [5.0, 0.214, 1.0, 0.15, 4.0], "900 to 1000": [0.8, 0.106, 0.1, 0.04, 0.8], "1000 to 1100": [0.1, 0.014, 0.0, 0.02, 0.1]}}, "dielectric_response": {"method": "Perturbation theory in r²SCAN+rVV10 by our DFT code, on a shifted 2×2×2 mesh, with the ions' part from the harmonic modes at Γ. One soft mode can dominate that part in a cell, so these are medians over every cell.", "known_error": "These weren't themselves checked against measurements. In 356 oxide cells both constants were a median 2% above those of a method in VASP, whose static constant erred by about 25% against measured oxides. That one was 1.6 to 1.8 times too high for five of nine films with much La or Zr, and only 0.4 to 0.6 of the four highest measured constants, those of Nb₂O₅, SrTa₂O₆, LaLuO₃ and a bismuth borate.", "electronic_dielectric_constant": 3.87, "static_dielectric_constant": 16.8, "mean_born_charges_e": {"Al": 3.0, "O": -2.24, "Zr": 4.91}}, "run_times": ["r²SCAN+rVV10 relaxation, perturbation theory with a field and Allen–Feldman sums in our DFT code, 6 runs (96 to 104 atoms): 359 to 495 s each on 16 vCPUs (AMD EPYC)."]}